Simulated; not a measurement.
{"formula": "Ge2SiO6", "space_group": "C2/c", "property": "point defect", "of": {"defect": "Sb on Ge's site"}, "method": {"name": "DD-RSH-CAM supercell at one k-point, with the atoms held where r²SCAN left them after a search in PBEsol, and corrected for its size", "program": "VASP 6.6.1, with our DFT code for the band gap and the permittivities, and pydefect 0.10.1 for the correction", "known_error": "Seventeen donors' levels were 0.19 eV from measured ones on average, but the six deeper than 0.1 eV were 0.4 off and the worst 1.7."}, "notes": ["Charges from +1 to −1 were calculated, in a supercell of 72 atoms whose images lie 10.6 Å apart. There, at one mean-value k-point, away from Γ, VASP relaxed twelve defect structures with PBEsol, and then, with r²SCAN, the best at each charge that the defect held. A relaxation stops, often at its first step in the second functional, once it is predicted to gain under 4 meV more in the first or 8 meV in the second, and that gain is counted. One that runs out of steps may have up to 50 meV left. The size correction (after Kumagai and Oba) uses a static permittivity of 4.0 to 5.1 by axis.", "Only the nearest neighbours are listed, so longer bonds may be left out.", "The remaining notes are on the crystal's structure and ground state.", "The crystal's structure is within 0.1 Å of space group Ibam.", "The gap in r²SCAN is typically 20 to 30% too narrow, by our tests."], "caution": "Some of these results are doubtful; see the notes after them.", "structure": {"cell": {"a": 10.689, "b": 11.198, "c": 5.162, "beta": 118.77}, "sites": [["Ge", "8f", 0.2495, 0.0839, 0.378], ["Si", "4e", 0, 0.2509, 0.25], ["O", "8f", 0.0983, 0.3329, 0.537], ["O", "8f", 0.0989, 0.169, 0.1604], ["O", "8f", 0.2485, 0.0496, 0.7076]], "relaxed_in": "r²SCAN", "starting_structure": "a calculated one from the Alexandria database"}, "values": {"host_band_gap_eV": 9.04, "stable_charges": [1, 0, -1], "transition_levels": [{"charges": "+1/0", "above_valence_band_eV": 5.78, "below_conduction_band_eV": 3.25}, {"charges": "0/-1", "above_valence_band_eV": 5.86, "below_conduction_band_eV": 3.17}]}, "ground_state": {"method": "r²SCAN", "program": "our DFT code", "energy_above_hull_meV_per_atom": 76, "magnetic_order": "none"}, "notes_on_the_results": {"notes": ["VASP then ran DD-RSH-CAM on three of the defect's structures and on the perfect cell, with the atoms held. Those are the states that were stable in r²SCAN or might become so, and the hybrid hasn't tested any other charge. The valence-band top is the perfect cell's highest level, moved by r²SCAN's step from its k-point to the true top, and the gap of 9.0 eV is DD-RSH-CAM's by our DFT code. DD-RSH-CAM's share of exact exchange falls from 100% at short range to 40% at long range, which is the inverse of the crystal's electronic permittivity, and is half way between at 0.4 Å.", "As the Fermi level rises through the gap, the defect's charge goes from +1 to 0, then −1. (+1/0) lies 5.78 eV above the valence-band top and 3.25 eV below the conduction-band bottom. (0/−1) lies 5.86 eV above the valence-band top and 3.17 eV below the conduction-band bottom.", "Counting from the valence-band top, the study from r²SCAN's energies, in HSE06's gap of 5.9 eV, has (+1/0) at 3.24 eV; (0/−1) at 3.47 eV. That puts (+1/0) 2.66 eV and (0/−1) 2.43 eV below HSE06's conduction-band bottom.", "At a charge of +1, it has 4 O at 1.88 Å, where Ge had 4 O at 1.74 Å. At a charge of 0, with one unpaired electron and 89% of the atoms' spin on two O and one Sb, it has 4 O at 1.93 to 2.00 Å, where Ge had 4 O at 1.74 Å, and lies 0.4 Å off the site, and one O atom has moved 0.8 Å off its site. At a charge of −1, it has 4 O at 1.96 to 2.15 Å, where Ge had 4 O at 1.74 Å, and lies 0.5 Å off the site, and one O atom has moved 1.4 Å off its site.", "At a charge of −1, DD-RSH-CAM leaves a force of 2.4 eV/Å, net of any in the perfect cell, on an atom, so that state might gain up to some tenths of an eV by relaxing.", "The charge 0 is stable by only 0.04 eV, which is within this method's error, so it may not be stable at all. In our tests on nine oxides of Zn, Cd or main-group metals, DD-RSH-CAM's gap was always wider than the measured one, by 0.7 eV on average. So this gap may be too wide, and levels may lie nearer one edge or both than is given."]}, "run_times": {"this_property": ["Our DFT code, r²SCAN DFPT permittivity and Born charges with their ground state (18 atoms, 45 k-points, further k-points of its own for the field's response): 22 s on 16 vCPUs (AMD EPYC).", "Our DFT code, RPA@r²SCAN dielectric matrix at one q-point with its ground state (18 atoms, 2 k-points, 1,130 empty bands, 150 eV screening cutoff): 23 s on 16 vCPUs (AMD EPYC).", "Our DFT code, DD-RSH-CAM single point (18 atoms, 18 k-points): 41 s on 16 vCPUs (AMD EPYC).", "Our DFT code, DD-RSH-CAM's screened stand-in single point with band energies (18 atoms, 18 k-points, bands at 1 k-point): 40 s on 16 vCPUs (Intel Xeon).", "Our DFT code, r²SCAN single point, 2 runs (18 atoms): 11 s (45 k-points) and 33 s (144 k-points) on 4 vCPUs (Intel Xeon).", "Our DFT code, HSE06 single point with band energies (18 atoms, 18 k-points, bands at 1 k-point): 44 s on 16 vCPUs (AMD EPYC).", "Our DFT code, r²SCAN single point with band energies (18 atoms, 81 k-points, bands at 4 k-points): 22 s on 4 vCPUs (Intel Xeon Platinum 8488C).", "Our DFT code, r²SCAN DFPT Γ-point phonons, permittivity and Born charges with their ground state (18 atoms, 45 k-points, further k-points of its own for the field's response): 25 s on 16 vCPUs (AMD EPYC).", "pydefect, finite-size charge corrections, 13 runs: 2 to 4 s each on 4 vCPUs, summing to 38 s.", "Its runs, timed or not, include those on the perfect crystal, and the semilocal search for the defect's structures."]}}